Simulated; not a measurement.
{"formula": "Y2Ti3Si4", "space_group": "P2_1/c", "property": "surface energy and work function", "of": {"face": "(0 1 0)", "termination": "YTi, with Si at 0.35 Å beneath it as cut"}, "method": {"name": "r²SCAN on a slab", "program": "dft", "known_error": "In our r²SCAN tests on four faces of Fe and Ni, work functions were 0.25 to 1.0 eV too low, and Fe's mean surface energy matched measurement; other magnets' are untested."}, "notes": ["The slab was started in the crystal's magnetic order, and no other was tried at the face.", "The surface stress is rough: in our test on one face of a metal, it went from 0.8 to 1.9 N/m with the mesh and the thickness.", "The moments are sizes, for each element's outermost atoms, however deep those lie. Each is within a sphere whose radius is about 0.4 of its atom's shortest bond, so a change in that bond at the face changes the value by that alone.", "The cut breaks 13.1 Ti–Si (2.56 to 2.80 Å), 13.1 Y–Si (2.87 to 2.94 Å), 8.8 Y–Ti (3.33 to 3.38 Å), 4.4 Ti–Ti (3.03 Å) and 4.4 Y–Y (3.61 Å) bonds per nm², for the two new faces together.", "The slab is bare and stoichiometric. A learned potential (PET-OMat) chose its cut and starting positions, from which r²SCAN relaxed it. A reconstruction may have been missed, and no other thickness was tried."], "caution": "The crystal's structure or ground state is in some doubt; see the notes after the results.", "structure": {"cell": {"a": 7.051, "b": 7.051, "c": 6.852, "beta": 108.88}, "sites": [["Y", "4e", 0.3096, 0.1694, 0.4327], ["Ti", "2a", 0, 0, 0], ["Ti", "4e", 0.2429, 0.6763, 0.2506], ["Si", "4e", 0.0022, 0.1238, 0.63], ["Si", "4e", 0.4164, 0.5403, 0.6298]], "relaxed_in": "r²SCAN", "starting_structure": "a calculated one from the Alexandria database", "slab": {"atoms": 36, "thickness_A": 14.1, "surface_cell": {"a": 6.85, "b": 7.05, "gamma": 71.1}}}, "values": {"surface_energy_J_per_m2": 1.96, "work_function_eV": 3.03, "tensile_surface_stress_averaged_over_directions_N_per_m": 1.0, "outer_atoms_move_out_from_slab_middle_A": {"Y": -0.01, "Ti": -0.2}, "moment_within_spheres_of_topmost_atoms_μB": {"Ti": 0.89}, "their_moment_within_spheres_in_the_crystal_μB": {"Ti": 0.17}}, "ground_state": {"method": "r²SCAN", "program": "dft", "energy_above_hull_meV_per_atom": 0, "magnetic_order": "ferromagnetic"}, "notes_on_the_results": {"notes": ["Another cut of this face gives 1.96 J/m².", "The remaining notes are on the crystal's structure and ground state.", "DFT often gives a metal weak moments that the real one lacks, so this one's may not be real."]}, "run_times": {"this_property": ["The learned potential PET-OMat, first guess at the structure, which DFT may not use (18 atoms): 5 s on 4 vCPUs (AMD EPYC).", "The learned potential PET-OMat, screening and relaxations of candidate slabs, 3 runs (at most 96 atoms): from 43 s (1 face) to 2.1 min (15 faces) on 16 vCPUs (Intel Xeon), summing to 3.9 min.", "r²SCAN relaxation in a fixed cell, 6 runs (spin-polarised, cell with vacuum): from 2.4 min (36 atoms, 36 k-points, 5 steps) to 10 min (72 atoms, 18 k-points, 6 steps) on 16 vCPUs (Intel Xeon), summing to 33 min.", "r²SCAN single point, 10 runs (spin-polarised): from 46 s (36 atoms, 64 k-points, cell with vacuum) to 11 min (72 atoms, 40 k-points, cell with vacuum) on 16 vCPUs, summing to 43 min.", "Together these used 21 vCPU-hours.", "These runs were for 5 cuts of its faces together."]}}